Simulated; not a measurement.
{"material": "amorphous La₀.₈Al₀.₂O₁.₅ on GaN", "family": "amorphous insulators on GaN and silicon carbide", "design": {"channel": "GaN", "host": "La", "guest": "Al", "share": 0.2, "nitrogen": 0}, "what": "band alignment of amorphous La₀.₈Al₀.₂O₁.₅ on GaN(0001)", "method": "The line-up is the mean of 10 stacks in r²SCAN, and the insulator's edges are the median of 6 vibrating cells in dielectric-dependent PBE0. All were quenched with the learned potential PET-MAD. The channel's edges are HSE06's, with spin–orbit coupling. The code is our DFT code, but for the channel's lattice and spin–orbit shift and the permittivity, which are VASP's. The interfaces are abrupt, with no interlayer. A stack has a gap if r²SCAN gives it over 0.3 eV at its one k-point. The others are averaged in, and the barriers are unsound if they are the majority. The optical permittivity is from r²SCAN in VASP.", "check_against_measurements": {"summary": "Barriers for holes were compared with 18 photoemission values from three groups, mostly of simple oxides on GaN. A change of insulator within one group's values was 0.63 eV off, against 1.03 eV for predicting no change, but among the metal oxides alone it was hardly better than predicting no change. Barriers for electrons failed the same check (1.6 eV off, no better than no change), and oxynitrides, the interface's own dipole and the other properties are unchecked.", "properties": {"barrier for holes": {"bar": "missed, with an error in a change of 0.63 eV, where 0.5 was allowed and predicting no change gives 1.03", "least_change_taken_as_resolved": "0.65 eV"}}, "failed": {"barrier for electrons": "an error in a change of 1.63 eV, against a bar of 0.50 and 1.60 for predicting no change"}}, "known_limit": "Against 12 measured cases on GaN and SiC, ten of this method's conduction edges were within about 0.8 eV, as often high as low. MgO's was about 3 eV too low, and that of an oxide of Al and Ti 1.5 eV too high. So a change in the barrier for electrons between insulators was no better than predicting none.", "caveats": ["By our own rule, a cell is partly crystallised if its cations' strongest Bragg peak is over half a perfect crystal's. Glassy ones have 0.15 to 0.4 of it, and some lie between.", "The hybrid's gaps of these glasses can miss those of real films by about 2 eV either way. Silica's is 9.9 eV against a measured 8.9 (Afanas'ev and Stesmans, 2000), and MgO's barriers on GaN are 2.3 eV for holes and 0.1 for electrons, against a measured 1.2 and 2.8 (Supardan and colleagues, 2019)."], "against_photoemission": "This very pair wasn't compared. In the check's La₂O₃ on GaN, the barrier for holes is 0.97 eV below one group's measured value. This design may miss by another amount.", "percent_of_stacks_with_a_gap": 100.0, "channel_gap_ev": 3.154, "values": {"electron_barrier_ev": 1.833, "hole_barrier_ev": 0.501, "insulator_gap_ev": 5.488, "density_g_cm3": 5.614, "optical_permittivity": 3.909}, "standard_errors_of_sampling": {"electron_barrier_ev": 0.136, "hole_barrier_ev": 0.128, "insulator_gap_ev": 0.088, "density_g_cm3": 0.035, "optical_permittivity": 0.026}, "partly_crystallised_but_counted_with_the_rest": {"stacks": "0 of 10", "cells_of_the_glass": "0 of 6"}, "definitions": "The barrier for holes is the channel's valence edge less the insulator's, and that for electrons is the insulator's conduction edge less the channel's. By our own rule, the glass's valence edge passes over one filled level for every 20 anions, which in oxides usually puts it 0.2 to 0.7 eV under the highest, and with nitrogen can put it further. Its conduction edge passes over up to as many empty levels that are spread over fewer than ten atoms.", "run_times": ["r²SCAN and HSE06 on the channel's crystal in our DFT code (4 atoms): 11 s on 16 vCPUs (Intel Xeon).", "melt, quench and vibrations of the glass with PET-MAD, 6 runs (100 atoms): 1,351 to 2,062 s each on 4 vCPUs (AMD EPYC).", "r²SCAN relaxation of the glass in our DFT code, 6 runs (100 atoms): 191 to 629 s each on 16 vCPUs (AMD EPYC, Intel Xeon).", "levels of the glass in our DFT code, once with HSE06 and twice with dielectric-dependent PBE0, 6 runs (100 atoms): 270 to 634 s each on 16 vCPUs (AMD EPYC, Intel Xeon).", "melt and quench of the insulator on the channel with PET-MAD, 10 runs (277 atoms): 953 to 3,309 s each on 16 vCPUs (AMD EPYC, Intel Xeon).", "r²SCAN relaxation of the stack in our DFT code, 10 runs (367 atoms): 498 to 1,137 s each on 16 vCPUs (AMD EPYC, Intel Xeon)."]}